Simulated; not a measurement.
{"material": "amorphous SiO₂/largely crystalline HfO₂ with an oxide layer of 75% Pb and 25% Cs", "family": "dipole layers between amorphous silica and largely crystalline hafnia", "design": {"dopant": "Cs", "codopant": "Pb", "share": 75}, "added_cations_1e14_per_cm2": {"Cs": 1.81, "Pb": 5.44}, "method": "Learned potentials made this structure. NEP89 quenched the two films, and PET-MAD relaxed them, and then, with every mass set to 25 u, melted the middle of the stack at 5000 K, held it at 3200 K for 4.5 ps, cooled it to 1400 K in 9 ps and then to 100 K, and relaxed it. r²SCAN at 500 eV (PAW, Γ point, dipole correction) then relaxed it for up to 12 steps, towards 0.12 eV/Å. Atoms tagged 0 stayed where the potentials put them, and those tagged 2 moved as one body. The undoped stacks' and crystalline oxides' values were calculated beforehand in the DFT code, with the same PAW files. A threshold shift is the vacuum step of a blank, which is the same stack with a layer of HfO₂, less this stack's.", "check_against_measurements": "This method missed its check: for six elements, differences between mean shifts were 0.32 V off, where 0.25 was allowed and predicting no change gives 0.44. That supports a large change's direction, and not its size. The other quantities are unchecked. No measured shift was compared for Cs. No measured shift was compared for Pb.", "limits": "There is no silicon channel, gate metal or fixed charge, and the layer was put at the interface by hand. The potentials have no explicit long-range electrostatics. PET-MAD's energies favour large dipoles more than r²SCAN's do, so it probably exaggerates differences between layers. The slab's free faces can set its gap. The melt's height is fixed by an assumed volume for each oxide, which the added thickness mostly repeats.", "note": "This is one small glass. Its step scatters from glass to glass by 0.6 to 1.2 V, depending on the layer, so only the mean of many is a prediction. A state's shares are as the DFT code divides it among the atoms, and another division would give other shares.", "zero_of_the_shifts": "The blank only adds HfO₂ to HfO₂, which should shift nothing, yet its vacuum step lies 0.26 ± 0.05 V from that of the stack with no layer, for an unknown cause. So the zero of these shifts is unsure by about that much, and those from the blank were mostly more negative than the measured ones.", "threshold_shift_of_all_cells_V": {"mean": -1.32, "standard_error": 0.08, "cells": 127, "mean_from_the_stack_with_no_layer": -1.052}, "r2SCAN": {"vacuum_step_hafnia_less_silica_eV": -1.267, "slab_gap_eV": 3.538, "highest_filled_state_shares": {"O": 0.68, "Si": 0.01, "Hf": 0.01, "Pb": 0.29, "Cs": 0.0}, "lowest_empty_state_shares": {"O": 0.39, "Si": 0.0, "Hf": 0.58, "Pb": 0.02, "Cs": 0.0}, "threshold_shift_V": -0.253, "largest_force_left_eV_per_angstrom": 0.097, "dopants": {"Cs": {"effective_coordination_number": 5.52, "oxygen_bond_angstrom": 3.155, "share_of_its_oxygens_on_Si": 0.92, "share_of_its_oxygens_on_Hf": 0.08}, "Pb": {"effective_coordination_number": 3.25, "oxygen_bond_angstrom": 2.317, "share_of_its_oxygens_on_Si": 0.5, "share_of_its_oxygens_on_Hf": 0.5}}, "Si_O_Si_bridges": 43, "oxygens_on_one_Si": 10, "O_O_bonds": 0}, "structure_from_the_learned_potentials": {"cell_angstrom": [10.5, 10.5, 30.0], "elements": "O Si O Si O O O Si O O Si Si O O Si Si O Si O Si O O O O O O Si O O Si Si O Si O O O O O O O O O Si O Si Si Si Si O O O O O O O O Si Si O O O O Si Si O O Si O O O O Si O O Hf O Hf O O O O O O O Hf Hf O Hf O O O O O O O O O O O Hf O Hf O O O Hf Hf O Hf O Hf O O O O Hf O O O O O Hf Hf Hf O Hf O Hf O O O O O Hf Hf O Hf Hf Hf O Hf O Hf O Pb Cs Pb Pb O O O Pb O O Pb Pb O Cs O", "tags": "100110101110011100010110001110011100100000011001011110001000101100111110121121111111111222122111222222212111222122212121222111112221211222211122111111111111111", "positions_angstrom": [[6.679, 0.955, 12.353], [8.084, 5.656, 6.587], [2.458, 1.23, 7.783], [1.233, 0.969, 12.236], [4.1, 6.101, 9.905], [4.621, 7.228, 5.492], [2.432, 3.146, 9.829], [8.967, 0.831, 7.172], [6.476, 6.598, 12.6], [5.868, 8.341, 10.605], [1.919, 3.524, 11.32], [7.81, 8.662, 6.789], [7.625, 8.585, 8.422], [8.444, 7.285, 10.457], [3.109, 6.349, 11.183], [6.651, 9.251, 9.538], [8.011, 5.58, 8.216], [2.859, 3.557, 5.754], [8.404, 7.239, 6.26], [9.102, 8.238, 11.617], [5.014, 1.647, 7.23], [5.508, 3.404, 17.364], [1.059, 0.75, 10.578], [6.356, 9.006, 6.157], [0.539, 3.223, 7.952], [4.599, 8.04, 7.956], [7.292, 1.307, 10.88], [8.842, 4.744, 10.301], [8.049, 9.088, 12.544], [5.016, 5.669, 5.906], [3.93, 6.607, 8.382], [7.624, 10.365, 10.243], [1.229, 7.399, 9.188], [2.713, 4.876, 11.784], [9.648, 1.973, 6.223], [4.716, 5.544, 7.484], [1.851, 10.302, 13.15], [10.43, 6.488, 8.94], [6.643, 5.344, 5.822], [5.637, 10.237, 8.745], [2.336, 6.854, 8.14], [2.965, 3.714, 7.366], [6.07, 1.26, 8.377], [8.539, 2.299, 11.018], [5.526, 7.779, 12.137], [10.417, 3.417, 6.433], [4.815, 8.59, 6.426], [6.996, 3.179, 18.035], [9.85, 0.458, 8.466], [6.873, 4.486, 19.049], [8.279, 2.594, 17.297], [10.302, 1.289, 12.962], [1.785, 7.107, 10.688], [3.967, 4.629, 5.159], [7.546, 1.38, 7.73], [0.984, 8.976, 9.031], [6.893, 10.031, 13.201], [3.644, 0.997, 6.641], [3.87, 9.921, 6.211], [9.304, 4.615, 6.202], [2.282, 2.285, 12.305], [1.226, 3.705, 5.451], [8.931, 6.087, 9.462], [9.229, 3.72, 11.452], [8.76, 9.914, 6.384], [3.258, 1.998, 5.395], [0.162, 10.208, 9.694], [5.545, 9.125, 13.091], [6.183, 2.009, 9.85], [0.34, 3.698, 11.408], [8.619, 4.245, 12.84], [2.073, 2.758, 8.318], [3.09, 2.404, 19.139], [3.23, 9.035, 23.019], [1.463, 3.857, 19.505], [8.404, 7.652, 21.078], [1.478, 7.92, 23.304], [6.499, 1.996, 19.093], [0.084, 2.291, 19.02], [6.601, 7.212, 19.225], [1.492, 2.516, 21.19], [8.733, 5.115, 20.892], [4.95, 2.151, 21.08], [4.793, 7.696, 21.159], [3.083, 1.158, 20.71], [3.24, 6.299, 20.707], [0.814, 10.162, 18.04], [10.229, 0.008, 24.407], [8.477, 4.105, 24.833], [4.976, 4.104, 24.841], [3.101, 7.6, 19.074], [8.48, 1.299, 24.782], [1.48, 9.359, 24.831], [6.492, 9.763, 19.925], [9.918, 9.408, 10.884], [8.515, 7.318, 17.494], [10.228, 9.035, 23.018], [8.477, 9.357, 24.833], [4.978, 6.548, 24.784], [3.23, 5.255, 24.409], [10.225, 1.258, 22.823], [3.23, 0.004, 24.41], [1.475, 6.549, 24.776], [8.484, 2.303, 21.228], [1.474, 1.3, 24.78], [10.232, 1.308, 20.766], [10.264, 6.352, 20.659], [1.332, 10.48, 20.817], [6.728, 0.006, 24.41], [3.231, 3.785, 23.018], [8.476, 2.669, 23.307], [10.275, 8.004, 19.346], [6.724, 3.786, 23.02], [3.23, 1.258, 22.827], [4.979, 9.356, 24.837], [9.834, 0.946, 17.613], [6.723, 6.509, 22.828], [10.497, 1.336, 15.86], [6.726, 9.037, 23.017], [3.577, 10.112, 19.563], [10.228, 6.507, 22.823], [8.477, 7.92, 23.307], [6.727, 5.254, 24.411], [1.587, 8.992, 19.464], [5.029, 5.05, 20.829], [8.298, 8.62, 19.116], [9.736, 4.827, 15.538], [4.941, 8.613, 19.297], [1.481, 4.107, 24.833], [3.229, 6.508, 22.826], [4.982, 1.299, 24.786], [0.201, 5.266, 18.845], [8.48, 6.546, 24.777], [4.787, 3.61, 19.385], [6.978, 5.921, 20.753], [10.229, 3.783, 23.018], [4.978, 7.918, 23.308], [1.48, 2.669, 23.306], [10.229, 5.255, 24.406], [1.562, 7.686, 21.176], [6.986, 1.026, 20.719], [5.512, 8.652, 17.342], [4.977, 2.668, 23.31], [6.727, 1.26, 22.826], [6.531, 6.6, 16.957], [2.931, 1.452, 15.672], [8.416, 6.276, 13.917], [0.008, 6.38, 16.844], [1.488, 5.145, 21.038], [9.91, 7.334, 12.659], [8.331, 10.088, 17.572], [6.374, 0.148, 16.642], [3.975, 7.221, 12.207], [7.34, 10.375, 14.687], [10.402, 9.96, 14.289], [8.965, 2.877, 14.844], [8.882, 0.031, 20.077], [5.532, 3.916, 12.27], [3.2, 4.885, 19.084]]}, "structure_after_r2SCAN": {"cell_angstrom": [10.5, 10.5, 30.0], "elements": "O Si O Si O O O Si O O Si Si O O Si Si O Si O Si O O O O O O Si O O Si Si O Si O O O O O O O O O Si O Si Si Si Si O O O O O O O O Si Si O O O O Si Si O O Si O O O O Si O O Hf O Hf O O O O O O O Hf Hf O Hf O O O O O O O O O O O Hf O Hf O O O Hf Hf O Hf O Hf O O O O Hf O O O O O Hf Hf Hf O Hf O Hf O O O O O Hf Hf O Hf Hf Hf O Hf O Hf O Pb Cs Pb Pb O O O Pb O O Pb Pb O Cs O", "tags": "100110101110011100010110001110011100100000011001011110001000101100111110121121111111111222122111222222212111222122212121222111112221211222211122111111111111111", "positions_angstrom": [[6.741, 0.935, 12.385], [8.084, 5.656, 6.587], [2.458, 1.23, 7.783], [1.306, 0.923, 12.159], [4.111, 6.103, 9.906], [4.621, 7.228, 5.492], [2.447, 3.158, 9.82], [8.967, 0.831, 7.172], [6.55, 6.624, 12.635], [5.877, 8.337, 10.616], [1.936, 3.521, 11.314], [7.81, 8.662, 6.789], [7.625, 8.585, 8.422], [8.423, 7.304, 10.422], [3.129, 6.353, 11.192], [6.651, 9.249, 9.54], [8.011, 5.58, 8.216], [2.859, 3.557, 5.754], [8.404, 7.239, 6.26], [9.103, 8.203, 11.606], [5.014, 1.647, 7.23], [6.113, 2.662, 17.519], [1.058, 0.77, 10.517], [6.356, 9.006, 6.157], [0.539, 3.223, 7.952], [4.599, 8.04, 7.956], [7.313, 1.285, 10.892], [8.809, 4.775, 10.387], [8.091, 9.063, 12.561], [5.016, 5.669, 5.906], [3.93, 6.607, 8.382], [7.636, 10.347, 10.25], [1.234, 7.399, 9.194], [2.724, 4.876, 11.788], [9.648, 1.973, 6.223], [4.716, 5.544, 7.484], [1.984, 10.183, 12.92], [10.43, 6.488, 8.94], [6.643, 5.344, 5.822], [5.637, 10.237, 8.745], [2.336, 6.854, 8.14], [2.965, 3.714, 7.366], [6.07, 1.26, 8.377], [8.568, 2.277, 10.989], [5.575, 7.781, 12.156], [10.417, 3.417, 6.433], [4.815, 8.59, 6.426], [7.616, 2.49, 18.183], [9.85, 0.458, 8.466], [7.499, 3.804, 19.167], [8.877, 1.934, 17.384], [10.414, 1.178, 12.967], [1.81, 7.119, 10.692], [3.967, 4.629, 5.159], [7.546, 1.38, 7.73], [0.984, 8.976, 9.031], [6.964, 10.014, 13.246], [3.644, 0.997, 6.641], [3.87, 9.921, 6.211], [9.304, 4.615, 6.202], [2.313, 2.266, 12.273], [1.226, 3.705, 5.451], [8.931, 6.079, 9.474], [9.243, 3.686, 11.476], [8.76, 9.914, 6.384], [3.258, 1.998, 5.395], [0.154, 10.198, 9.686], [5.584, 9.134, 13.108], [6.194, 1.986, 9.864], [0.354, 3.692, 11.389], [8.668, 4.088, 12.918], [2.073, 2.758, 8.318], [3.682, 1.638, 19.297], [3.828, 8.234, 23.16], [2.039, 3.1, 19.638], [8.986, 6.892, 21.226], [2.075, 7.119, 23.446], [7.168, 1.289, 19.24], [0.666, 1.524, 19.135], [7.223, 6.487, 19.352], [2.069, 1.738, 21.326], [9.299, 4.366, 21.065], [5.555, 1.359, 21.208], [5.419, 6.886, 21.286], [3.667, 0.382, 20.847], [3.821, 5.524, 20.838], [1.341, 9.417, 18.173], [10.826, -0.794, 24.549], [9.074, 3.304, 24.975], [5.573, 3.303, 24.982], [3.689, 6.827, 19.212], [9.077, 0.498, 24.924], [2.078, 8.558, 24.972], [7.049, 9.035, 20.037], [9.939, 9.389, 10.898], [9.098, 6.735, 17.595], [10.825, 8.234, 23.159], [9.074, 8.556, 24.975], [5.575, 5.747, 24.925], [3.827, 4.454, 24.551], [10.822, 0.457, 22.964], [3.828, -0.797, 24.551], [2.072, 5.748, 24.918], [9.087, 1.534, 21.377], [2.071, 0.499, 24.921], [10.817, 0.531, 20.893], [10.838, 5.575, 20.794], [1.911, 9.706, 20.936], [7.326, -0.796, 24.551], [3.828, 2.984, 23.16], [9.074, 1.868, 23.449], [10.85, 7.244, 19.503], [7.322, 2.985, 23.161], [3.827, 0.457, 22.969], [5.576, 8.555, 24.978], [10.453, 0.277, 17.642], [7.32, 5.708, 22.969], [11.048, 0.747, 15.877], [7.323, 8.236, 23.159], [4.164, 9.329, 19.73], [10.825, 5.706, 22.964], [9.074, 7.119, 23.448], [7.324, 4.453, 24.553], [2.16, 8.231, 19.581], [5.619, 4.262, 20.955], [8.883, 7.93, 19.27], [9.823, 4.543, 15.652], [5.523, 7.84, 19.423], [2.078, 3.306, 24.974], [3.827, 5.707, 22.967], [5.579, 0.498, 24.927], [0.765, 4.502, 18.983], [9.077, 5.745, 24.919], [5.364, 2.838, 19.509], [7.548, 5.186, 20.89], [10.826, 2.982, 23.16], [5.575, 7.117, 23.45], [2.077, 1.868, 23.447], [10.826, 4.454, 24.548], [2.161, 6.911, 21.309], [7.573, 0.274, 20.868], [6.085, 7.899, 17.484], [5.574, 1.867, 23.451], [7.324, 0.459, 22.967], [7.157, 5.851, 17.112], [3.636, 0.664, 15.033], [8.506, 6.133, 13.918], [0.516, 5.76, 16.975], [2.065, 4.365, 21.18], [9.911, 7.234, 12.588], [8.904, 9.468, 17.706], [6.852, -0.462, 16.944], [4.025, 7.196, 12.223], [7.383, 10.349, 14.737], [10.606, 9.727, 14.15], [9.326, 2.536, 14.932], [9.442, -0.755, 20.29], [5.613, 3.995, 12.117], [3.777, 4.119, 19.221]]}, "run_times": ["melt and quench of 2 cells with the learned potential PET-MAD, 64 runs (159 atoms): 3,173 to 6,071 s each on 4 vCPUs (AMD EPYC).", "r²SCAN relaxation, 127 runs (159 atoms): 117 to 1,198 s each on 16 vCPUs (AMD EPYC, Intel Xeon).", "HSE06 single point, 4 runs (159 atoms): 474 to 796 s each on 16 vCPUs (AMD EPYC, Intel Xeon)."]}